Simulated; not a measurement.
{"subject": "A step of wet etching: the Si–O bond of Si(CH₃)₃–OSiH₃, attacked in water by HF₂⁻, with 3 further water molecules", "context": "The cluster is a free molecule that stands for one site of a low-k organosilicate, with no lattice to hold it. The etchant is met in buffered and dilute HF. Clusters and etchants are crossed systematically, so this needn't be a workable etch, and one step's rate isn't a film's etch rate.", "cluster_smiles": "C[Si:1](C)(C)[O:2][SiH3]", "etchant_smiles": "[F-:3].F", "numbered_atoms": "1 is the centre, 2 leaves it, and 3 or an atom like it attacks. Protons on N, O, S and halogens are free to move, so the names are of the starting forms.", "total_charge": -1, "method": {"search": "A learned potential (OrbMol-v2), with a correction for the solvent that we fitted to DFT, searched at random for the complexes, intermediates and saddles, with protons passing directly or by way of the other molecules. It kept only paths on which the named etchant breaks the named bond, though a water may bind the centre too, and which leave the cluster's other bonds whole. So an attack by another of the molecules, on another bond or on a capping group may be faster. Most of that search ran on a quicker network that we taught to copy the potential, which then refined the lowest. All structures are closed shells, so no path by way of radicals, or of the solid's own electrons and holes, was searched.", "structures_and_vibrations": "B3LYP-D4 in PySCF, in a C-PCM continuum of water with SMD's radii (but at least 2 Å for metals), then converged the lowest candidates, followed each saddle downhill to both its ends by relaxations in short steps, and gave the vibrations, by differences of its forces. Its basis is def2-SVP on H to F, and def2-TZVP on heavier atoms without the main groups' f functions, with diffuse functions on N, chalcogens and halogens. Every structure, vibration and energy here is from DFT or beyond. ", "energies": "Final energies are single points by PySCF, in the def2-TZVPD basis with density fitting, in SMD's continuum of water at 25 °C, with SMD18's radii for Br and I and at least 2 Å for each metal. Elements past Kr have def2's scalar-relativistic core potentials, and there is no other relativity, no spin–orbit coupling and no counterpoise correction. The second continuum is C-PCM, with 1.2 times the van der Waals radii (1.32 Å for H, and at least 2.4 Å for metals) and no surface tensions. The values in a vacuum are on the same structures. There most ions with two or more negative charges don't bind their last electrons, which only the basis holds in. CCSD(T) is a composite estimate of its basis limit in a vacuum, with ωB97M-V's solvation energy added: Hartree–Fock in quadruple zeta, MP2's correlation extrapolated from triple and quadruple zeta (both by PySCF), and Psi4's DLPNO-CCSD(T) less its local MP2 in triple zeta, with its normal cut-offs, but for a tight one on pairs and looser ones on triples. The bases are jun-cc-pV(n+d)Z for H, B to F and Al to Cl, cc-pwCVnZ for the d block, and aug-cc-pwCVnZ less its highest diffuse shell for the heavier p block, with core potentials from Cu on. The d block's outer cores and the heavier p block's d shells are correlated, and other cores are frozen. On 14 small reactions of ours, the local approximation was 0.014 eV (0.6% of their mean size) from canonical CCSD(T) on average, and at most 0.04 eV (3%), and bound every complex a little too weakly.", "charges_and_bond_orders": "Charges, Wiberg's bond orders (both in intrinsic atomic orbitals) and frontier levels are ωB97M-V's in SMD. Atoms are numbered by their lines in that point's own structure, and angles are in degrees.", "free_energies": "A free energy adds to each method's energy the zero-point and thermal terms of a rigid rotor and harmonic oscillator, with Grimme's free-rotor entropy for soft modes, at 1 mol/L. Each state is the lowest arrangement that was found for it, with no symmetry number or entropy of conformers, so values are for one bond. Changes of conformer and of hydrogen bonds, the moves of protons away from an intermediate's centre or within the reactants' and products' complexes, and a metal's uptake of water are all taken to be fast.", "barriers_and_rates": "The barrier is the largest rise in free energy along the path, from the separate reactants, their complex, or any intermediate that is reached before that rise's top. B3LYP-D4, with estimated thermal terms, judges which minima off the path are so reached. But where such a minimum seemed deep enough to raise the barrier, and its way in lay within about 30 kJ/mol of that top, ωB97M-V at 25 °C settles it for all methods. Every method's barrier is along the path that is lowest by ωB97M-V, which needn't be its own lowest. Rates are Eyring's, with no tunnelling or recrossing. The continuum is that of pure water at 25 °C at every temperature, which is a rough stand-in for a hot or concentrated bath, and its own entropy is counted in the energy. Bringing molecules together costs a gas's entropy here, so a barrier from the separate reactants probably grows too fast with temperature, by roughly 15 kJ/mol in 100 K, and these rates give no reliable activation energy."}, "known_errors": "These calculations missed their check against measurements, in every method. On 31 measured rates of molecules in water, ωB97M-V's barriers are 13 kJ/mol (17%) off on average, which is over a hundredfold in rate. It orders 49 of 53 clearly different pairs of molecules' rates rightly, but its differences are about as far off as the measured ones are large. Against 19 etch rates of Si, Ge and their compounds, each taken as one site's barrier, it's 27 kJ/mol (30%) off, and orders only 16 of 21 clear pairs rightly, so it doesn't predict selectivities. Its 22 activation energies are 30 kJ/mol (51%) too low on average. No molecule tested an oxidation, fluoride's attack on Si, or any bond of Si or Ge but Si–O, and nothing tested HfO₂, ZrO₂, a low-k film or any III–V compound but AlN. For Si–O bonds, ωB97M-V's barriers are 13 kJ/mol (19%) too high on average for four methylsiloxanes with H₃O⁺ and OH⁻, but 30 (30%) too low against six etch rates of silica. In our own tests, three new searches in place of the one, with an earlier and less thorough way of following them up, moved 102 barriers by 4 kJ/mol (6%) on average, 13 of them by over 10, and by at most 26. Converging and vibrating the structures again in a triple-zeta basis on every atom moved 21 smaller cases' barriers by 1.2 kJ/mol (1.4%) on average, and by at most 4. The forces leave out the grid's response. Adding it, on a finer grid, moved 34 structures' free energies by 0.3 kJ/mol on average (0.4% of a typical barrier), and by at most 3.", "separate_reactants": {"about": "The zero of every level is the cluster alone at 1 mol/L, and the etchant together with its waters at 1 mol/L, each in the continuum. The etchant's waters are arranged as in a further search, for forms with fewer hydrogen bonds, whose softer vibrations lower the free energy. ", "cluster": {"centre": "Si2", "centre's_charge": 1.59, "centre's_neighbours": [{"atoms": "Si2–O5", "group": "O(Si), which leaves", "length_ang": 1.673, "bond_order": 0.7, "charge": -1.01, "hydrogen_bonds_accepted": 0}, {"atoms": "Si2–C1", "group": "CH₃", "length_ang": 1.865, "bond_order": 0.82, "charge": -0.92, "angle_from_the_leaving_atom": 108}, {"atoms": "Si2–C3", "group": "CH₃", "length_ang": 1.862, "bond_order": 0.84, "charge": -0.91, "angle_from_the_leaving_atom": 107}, {"atoms": "Si2–C4", "group": "CH₃", "length_ang": 1.865, "bond_order": 0.82, "charge": -0.92, "angle_from_the_leaving_atom": 108}], "highest_filled_eV": -10.222, "lowest_empty_eV": 1.002}, "etchant_with_its_waters": {"molecules": "HF₂⁻ + 3 H₂O", "highest_filled_eV": -11.33, "imaginary_modes_counted_as_real_per_cm": ["52i"]}}, "mechanism": "associative: the centre takes a new group, and the bond breaks afterwards", "lowest_path_found": [{"point": "the reactants' complex", "molecules": "Si₂C₃H₁₂O + HF₂⁻ + 3 H₂O", "free_energy_at_25_C_kJ_per_mol": {"ωB97M-V": 38.8, "PBE0-D3(BJ)": 37.9, "r²SCAN-D4": 33.1, "LC-ωPBE-D3(BJ)": 42.1, "CCSD(T)": 44.3, "ωB97M-V in C-PCM": 43.1}, "energy_without_thermal_terms_by_ωB97M-V_kJ_per_mol": -32.8, "centre": "Si2", "centre's_charge": 1.57, "centre's_neighbours": [{"atoms": "Si2–O5", "group": "O(Si), which leaves", "length_ang": 1.697, "bond_order": 0.67, "charge": -0.99, "hydrogen_bonds_accepted": 2}, {"atoms": "Si2–C1", "group": "CH₃", "length_ang": 1.863, "bond_order": 0.84, "charge": -0.91, "angle_from_the_leaving_atom": 108}, {"atoms": "Si2–C3", "group": "CH₃", "length_ang": 1.861, "bond_order": 0.84, "charge": -0.91, "angle_from_the_leaving_atom": 107}, {"atoms": "Si2–C4", "group": "CH₃", "length_ang": 1.858, "bond_order": 0.85, "charge": -0.9, "angle_from_the_leaving_atom": 106}]}, {"point": "saddle 1", "what": "Between the two ends of its descents, Si2–F8 forms.", "unstable_mode_per_cm": "114i", "that_mode_mostly_changes": ["Si2–F8"], "free_energy_at_25_C_kJ_per_mol": {"ωB97M-V": 91.5, "PBE0-D3(BJ)": 100.3, "r²SCAN-D4": 91.6, "LC-ωPBE-D3(BJ)": 101.0, "CCSD(T)": 100.2, "ωB97M-V in C-PCM": 97.1}, "energy_without_thermal_terms_by_ωB97M-V_kJ_per_mol": 23.3, "centre": "Si2", "centre's_charge": 1.52, "centre's_neighbours": [{"atoms": "Si2–O5", "group": "O(Si), which leaves", "length_ang": 1.807, "bond_order": 0.51, "charge": -0.97, "hydrogen_bonds_accepted": 1}, {"atoms": "Si2–C1", "group": "CH₃", "length_ang": 1.876, "bond_order": 0.85, "charge": -0.87, "angle_from_the_leaving_atom": 94}, {"atoms": "Si2–C3", "group": "CH₃", "length_ang": 1.871, "bond_order": 0.85, "charge": -0.89, "angle_from_the_leaving_atom": 100}, {"atoms": "Si2–C4", "group": "CH₃", "length_ang": 1.874, "bond_order": 0.85, "charge": -0.88, "angle_from_the_leaving_atom": 95}, {"atoms": "Si2–F8", "group": "F", "length_ang": 2.279, "bond_order": 0.18, "charge": -0.68, "hydrogen_bonds_accepted": 2, "angle_from_the_leaving_atom": 173}], "other_imaginary_modes_counted_as_real_per_cm": ["4i"]}, {"point": "intermediate 1", "what": "an adduct", "molecules": "Si₂C₃H₁₂OF⁻ + HF + 3 H₂O", "free_energy_at_25_C_kJ_per_mol": {"ωB97M-V": 86.2, "PBE0-D3(BJ)": 94.3, "r²SCAN-D4": 86.2, "LC-ωPBE-D3(BJ)": 96.2, "CCSD(T)": 92.4, "ωB97M-V in C-PCM": 86.7}, "energy_without_thermal_terms_by_ωB97M-V_kJ_per_mol": 14.6, "centre": "Si2", "centre's_charge": 1.54, "centre's_neighbours": [{"atoms": "Si2–O5", "group": "O(Si), which leaves", "length_ang": 1.898, "bond_order": 0.43, "charge": -0.97, "hydrogen_bonds_accepted": 1}, {"atoms": "Si2–C1", "group": "CH₃", "length_ang": 1.884, "bond_order": 0.83, "charge": -0.88, "angle_from_the_leaving_atom": 90}, {"atoms": "Si2–C3", "group": "CH₃", "length_ang": 1.883, "bond_order": 0.83, "charge": -0.89, "angle_from_the_leaving_atom": 93}, {"atoms": "Si2–C4", "group": "CH₃", "length_ang": 1.881, "bond_order": 0.84, "charge": -0.88, "angle_from_the_leaving_atom": 93}, {"atoms": "Si2–F8", "group": "F", "length_ang": 1.947, "bond_order": 0.32, "charge": -0.63, "hydrogen_bonds_accepted": 2, "angle_from_the_leaving_atom": 178}]}, {"point": "saddle 2", "what": "Between the two ends of its descents, Si2–O5 breaks and H24 moves from F7 to O5.", "unstable_mode_per_cm": "102i", "that_mode_mostly_changes": ["Si2–O5"], "free_energy_at_25_C_kJ_per_mol": {"ωB97M-V": 82.1, "PBE0-D3(BJ)": 91.2, "r²SCAN-D4": 83.3, "LC-ωPBE-D3(BJ)": 90.7, "CCSD(T)": 88.8, "ωB97M-V in C-PCM": 88.8}, "energy_without_thermal_terms_by_ωB97M-V_kJ_per_mol": 23.7, "note": "By ωB97M-V, with the thermal terms, it lies under a neighbouring minimum, and so is no barrier from that side.", "centre": "Si2", "centre's_charge": 1.55, "centre's_neighbours": [{"atoms": "Si2–O5", "group": "O(Si), which leaves", "length_ang": 2.265, "bond_order": 0.23, "charge": -0.97, "hydrogen_bonds_accepted": 2}, {"atoms": "Si2–C1", "group": "CH₃", "length_ang": 1.87, "bond_order": 0.85, "charge": -0.89, "angle_from_the_leaving_atom": 88}, {"atoms": "Si2–C3", "group": "CH₃", "length_ang": 1.876, "bond_order": 0.85, "charge": -0.88, "angle_from_the_leaving_atom": 85}, {"atoms": "Si2–C4", "group": "CH₃", "length_ang": 1.874, "bond_order": 0.85, "charge": -0.88, "angle_from_the_leaving_atom": 85}, {"atoms": "Si2–F8", "group": "F", "length_ang": 1.778, "bond_order": 0.44, "charge": -0.6, "hydrogen_bonds_accepted": 2, "angle_from_the_leaving_atom": 179}], "other_changing_bonds": [{"atoms": "O5–H24", "length_ang": 1.325, "bond_order": 0.32}, {"atoms": "F7–H24", "length_ang": 1.057, "bond_order": 0.5}]}, {"point": "the products' complex", "molecules": "SiC₃H₉F + SiH₄O + F⁻ + 3 H₂O", "free_energy_at_25_C_kJ_per_mol": {"ωB97M-V": 36.4, "PBE0-D3(BJ)": 38.0, "r²SCAN-D4": 30.5, "LC-ωPBE-D3(BJ)": 43.0, "CCSD(T)": 41.5, "ωB97M-V in C-PCM": 46.1}, "energy_without_thermal_terms_by_ωB97M-V_kJ_per_mol": -34.1, "centre": "Si2", "centre's_charge": 1.64, "centre's_neighbours": [{"atoms": "Si2–O5", "group": "OH(Si), which leaves", "length_ang": 3.983, "bond_order": 0, "charge": -0.92, "hydrogen_bonds_accepted": 1}, {"atoms": "Si2–C1", "group": "CH₃", "length_ang": 1.855, "bond_order": 0.84, "charge": -0.92}, {"atoms": "Si2–C3", "group": "CH₃", "length_ang": 1.857, "bond_order": 0.84, "charge": -0.92}, {"atoms": "Si2–C4", "group": "CH₃", "length_ang": 1.856, "bond_order": 0.84, "charge": -0.91}, {"atoms": "Si2–F7", "group": "F", "length_ang": 1.66, "bond_order": 0.59, "charge": -0.58, "hydrogen_bonds_accepted": 1}]}], "barrier": {"at_25_C_kJ_per_mol": {"ωB97M-V": 91.5, "PBE0-D3(BJ)": 100.3, "r²SCAN-D4": 91.6, "LC-ωPBE-D3(BJ)": 101.0, "CCSD(T)": 100.2, "ωB97M-V in C-PCM": 97.1}, "range_over_the_methods_kJ_per_mol": 9.5, "that_range_as_percent_of_ωB97M-V's_barrier": 10, "by_ωB97M-V_it_runs": "from the separate reactants to saddle 1", "its_parts_by_ωB97M-V_kJ_per_mol": {"energy_in_a_vacuum": -7.9, "the_continuum": 31.2, "zero_point_energy": 10.9, "thermal_enthalpy": -2.9, "minus_T_times_entropy": 60.2}, "the_same_rise_by_the_structures'_B3LYP-D4_kJ_per_mol": 104.2}, "rates": [{"celsius": 25, "barrier_by_ωB97M-V_kJ_per_mol": 91.5, "log10_of_the_rate_per_second_with_1_mol_per_L_of_etchant": {"ωB97M-V": -3.2, "PBE0-D3(BJ)": -4.8, "r²SCAN-D4": -3.3, "LC-ωPBE-D3(BJ)": -4.9, "CCSD(T)": -4.8, "ωB97M-V in C-PCM": -4.2}, "log10_of_the_dilute_rate_constant_from_the_separate_reactants_by_ωB97M-V_L_per_mol_s": -3.2}, {"celsius": 80, "barrier_by_ωB97M-V_kJ_per_mol": 102.4, "log10_of_the_rate_per_second_with_1_mol_per_L_of_etchant": {"ωB97M-V": -2.3, "PBE0-D3(BJ)": -3.6, "r²SCAN-D4": -2.3, "LC-ωPBE-D3(BJ)": -3.7, "CCSD(T)": -3.6, "ωB97M-V in C-PCM": -3.1}}], "another_path": {"mechanism": "direct: no adduct of the new group was found to lie on the path", "points": ["the reactants' complex", {"point": "saddle 3", "what": "Between the two ends of its descents, Si2–F7 forms, Si2–O5 breaks and H24 moves from F8 to O5.", "unstable_mode_per_cm": "110i", "that_mode_mostly_changes": ["Si2–F7"], "free_energy_at_25_C_kJ_per_mol": {"ωB97M-V": 96.2, "PBE0-D3(BJ)": 105.0, "r²SCAN-D4": 96.4, "LC-ωPBE-D3(BJ)": 105.7, "CCSD(T)": 104.6, "ωB97M-V in C-PCM": 102.1}, "energy_without_thermal_terms_by_ωB97M-V_kJ_per_mol": 23.6, "centre": "Si2", "centre's_charge": 1.52, "centre's_neighbours": [{"atoms": "Si2–O5", "group": "O(Si), which leaves", "length_ang": 1.805, "bond_order": 0.51, "charge": -0.97, "hydrogen_bonds_accepted": 1}, {"atoms": "Si2–C1", "group": "CH₃", "length_ang": 1.876, "bond_order": 0.85, "charge": -0.87, "angle_from_the_leaving_atom": 96}, {"atoms": "Si2–C3", "group": "CH₃", "length_ang": 1.87, "bond_order": 0.85, "charge": -0.89, "angle_from_the_leaving_atom": 100}, {"atoms": "Si2–C4", "group": "CH₃", "length_ang": 1.875, "bond_order": 0.85, "charge": -0.88, "angle_from_the_leaving_atom": 94}, {"atoms": "Si2–F7", "group": "F", "length_ang": 2.288, "bond_order": 0.18, "charge": -0.68, "hydrogen_bonds_accepted": 2, "angle_from_the_leaving_atom": 172}], "other_changing_bonds": [{"atoms": "O5–H24", "length_ang": 1.443, "bond_order": 0.23}, {"atoms": "F8–H24", "length_ang": 1.004, "bond_order": 0.57}], "other_imaginary_modes_counted_as_real_per_cm": ["68i"]}, "the products' complex"], "barrier_at_25_C_kJ_per_mol": {"ωB97M-V": 96.2, "PBE0-D3(BJ)": 105.0, "r²SCAN-D4": 96.4, "LC-ωPBE-D3(BJ)": 105.7, "CCSD(T)": 104.6, "ωB97M-V in C-PCM": 102.1}}, "net_reaction": {"about": "That bond's reaction with the neutral reagent, between separate molecules in the continuum with no explicit water, each at 1 mol/L but for water, which is pure. Against eight measured equilibria, ωB97M-V's net reactions are 28 kJ/mol (109%) too favourable for the four in which HF replaces a borate's OH, and 6 (47%) off on average for the rest. Against the NBS tables (Wagman et al., J. Phys. Chem. Ref. Data 11, Suppl. 2, 1982), ωB97M-V in SMD hydrates a lone HF 14 kJ/mol (43%) too weakly, and a water 4 kJ/mol (16%) too strongly, which by itself makes the side with HF too high.", "smiles": "C[Si](C)(C)O[SiH3] + F >> C[Si](C)(C)F + O[SiH3]", "free_energy_at_25_C_kJ_per_mol": {"ωB97M-V": -36.6, "PBE0-D3(BJ)": -34.0, "r²SCAN-D4": -38.8, "LC-ωPBE-D3(BJ)": -33.3, "CCSD(T)": -33.9, "ωB97M-V in C-PCM": -33.4}, "energy_without_thermal_terms_by_ωB97M-V_kJ_per_mol": -31.1}, "starts_in_the_search": 9377, "series": ["Si–OSiH₃, with OH or CH₃ on the centre, in which what changes is the number of CH₃ groups on the centre", "Si–OSiH₃, with F or CH₃ on the centre, in which what changes is the number of CH₃ groups on the centre", "Si–OSiH₃, with OSiH₃ or CH₃ on the centre, in which what changes is the number of CH₃ groups on the centre", "Si(CH₃)₂R–OSiH₃, in which what changes is the group R on the centre", "Si(CH₃)₃–OSiH₃ with each etchant"], "structures_ang": {"the separate cluster": ["C 0.764 1.252 1.228", "Si 0.421 -0.185 0.090", "C 1.201 -1.754 0.718", "C 0.972 0.202 -1.650", "O -1.230 -0.450 0.065", "Si -2.669 0.259 -0.264", "H 1.847 1.455 1.278", "H 0.409 1.042 2.251", "H 0.264 2.168 0.873", "H 2.298 -1.651 0.758", "H 0.963 -2.605 0.058", "H 0.844 -1.995 1.733", "H 0.472 1.108 -2.032", "H 0.740 -0.631 -2.334", "H 2.061 0.376 -1.682", "H -2.909 1.408 0.646", "H -3.740 -0.747 -0.069", "H -2.708 0.747 -1.667"], "the reactants' complex": ["C 2.548 -1.860 0.739", "Si 1.383 -0.461 0.343", "C 2.269 0.942 -0.499", "C 0.444 0.105 1.843", "O 0.228 -1.049 -0.753", "Si 0.270 -2.142 -1.999", "F -3.570 0.930 0.051", "F -3.063 2.494 1.664", "O -2.428 -1.484 0.487", "O -1.393 1.263 -1.516", "O -0.807 3.394 0.245", "H 3.311 -1.522 1.461", "H 3.075 -2.215 -0.162", "H 2.011 -2.713 1.185", "H 3.038 1.366 0.169", "H 1.570 1.748 -0.769", "H 2.770 0.595 -1.418", "H 1.139 0.557 2.570", "H -0.067 -0.737 2.336", "H -0.310 0.862 1.578", "H 1.457 -1.897 -2.854", "H -0.969 -1.962 -2.788", "H 0.330 -3.522 -1.461", "H -3.315 1.765 0.929", "H -2.886 -0.623 0.355", "H -1.526 -1.321 0.158", "H -0.843 0.489 -1.293", "H -2.230 1.115 -1.018", "H -0.883 2.682 -0.429", "H -1.553 3.200 0.846"], "saddle 1": ["C -0.267 -1.290 0.686", "Si 0.440 0.315 0.022", "C 2.292 0.529 0.182", "C -0.397 1.407 -1.251", "O -0.100 1.293 1.442", "Si 0.651 1.845 2.802", "F -2.543 1.341 1.347", "F 0.833 -0.964 -1.823", "O -3.578 -0.454 -0.742", "O 2.428 -2.940 -1.321", "O -1.612 -1.636 -2.390", "H -1.367 -1.275 0.639", "H 0.010 -1.377 1.749", "H 0.088 -2.182 0.156", "H 2.832 0.045 -0.642", "H 2.656 0.095 1.128", "H 2.554 1.600 0.183", "H 0.095 1.338 -2.230", "H -1.453 1.130 -1.383", "H -0.367 2.454 -0.911", "H -0.392 2.411 3.691", "H 1.353 0.744 3.510", "H 1.640 2.902 2.474", "H -1.541 1.345 1.412", "H -2.837 -0.819 -1.278", "H -3.158 0.127 -0.084", "H 1.807 -2.178 -1.498", "H 2.371 -3.080 -0.365", "H -1.775 -1.348 -3.300", "H -0.664 -1.379 -2.203"], "intermediate 1": ["C -0.924 -0.667 0.823", "Si 0.218 0.643 0.093", "C 2.075 0.541 0.385", "C -0.440 1.956 -1.082", "O -0.059 1.739 1.618", "Si 0.728 1.840 3.054", "F -2.288 2.690 1.647", "F 0.430 -0.482 -1.482", "O -1.068 -3.905 -2.183", "O 1.343 -2.936 -1.067", "O -1.777 -1.224 -2.759", "H -1.938 -0.247 0.935", "H -0.582 -0.940 1.835", "H -0.997 -1.584 0.222", "H 2.602 0.032 -0.434", "H 2.299 -0.007 1.316", "H 2.502 1.552 0.492", "H 0.241 2.065 -1.941", "H -1.419 1.648 -1.486", "H -0.560 2.941 -0.608", "H -0.144 2.563 4.016", "H 1.033 0.497 3.614", "H 2.007 2.587 2.933", "H -1.354 2.293 1.625", "H -0.195 -3.689 -1.788", "H -1.424 -3.022 -2.424", "H 1.070 -1.999 -1.224", "H 2.122 -3.069 -1.628", "H -0.977 -0.890 -2.282", "H -2.526 -0.926 -2.222"], "saddle 2": ["C -1.009 0.527 -1.293", "Si 0.084 -0.432 -0.117", "C 1.854 0.134 0.142", "C -0.722 -1.648 1.057", "O -0.417 1.108 1.466", "Si 0.345 1.265 2.906", "F -2.786 1.336 1.567", "F 0.508 -1.651 -1.340", "O 1.939 -0.988 -3.592", "O 0.009 3.488 0.112", "O -1.318 -3.401 -2.405", "H -1.693 -0.174 -1.800", "H -0.384 0.992 -2.074", "H -1.609 1.311 -0.816", "H 2.517 -0.282 -0.631", "H 2.237 -0.198 1.121", "H 1.930 1.231 0.108", "H -0.816 -2.644 0.596", "H -0.133 -1.754 1.981", "H -1.726 -1.304 1.346", "H -0.597 1.793 3.932", "H 0.881 -0.028 3.410", "H 1.489 2.214 2.811", "H -1.736 1.226 1.516", "H 2.545 -0.284 -3.315", "H 1.442 -1.213 -2.779", "H -0.150 2.619 0.553", "H -0.237 3.336 -0.812", "H -0.679 -2.777 -2.004", "H -1.767 -3.803 -1.647"], "the products' complex": ["C 1.125 -1.519 0.479", "Si 1.853 0.089 -0.095", "C 3.641 -0.064 -0.572", "C 1.557 1.485 1.092", "O -2.061 0.828 -0.083", "Si -1.943 2.190 -0.998", "F 1.048 0.479 -1.494", "F -2.729 -1.360 -1.046", "O -1.634 0.049 2.493", "O -2.607 -2.427 1.386", "O -0.730 -1.455 -2.752", "H 0.041 -1.428 0.645", "H 1.300 -2.319 -0.258", "H 1.593 -1.822 1.431", "H 4.244 -0.333 0.312", "H 3.785 -0.848 -1.333", "H 4.029 0.887 -0.972", "H 1.932 2.438 0.686", "H 0.487 1.599 1.320", "H 2.090 1.284 2.037", "H -0.923 3.074 -0.389", "H -3.237 2.925 -1.032", "H -1.561 1.869 -2.397", "H -2.361 -0.057 -0.504", "H -1.731 0.426 1.585", "H -0.677 -0.003 2.635", "H -2.259 -1.656 1.880", "H -2.666 -2.092 0.456", "H -1.491 -1.446 -2.114", "H -0.115 -0.792 -2.398"], "saddle 3": ["C -0.720 1.086 -0.909", "Si 0.385 -0.263 -0.219", "C 2.011 -0.511 -1.110", "C 0.306 -0.910 1.538", "O -0.555 -1.636 -0.917", "Si -0.142 -3.028 -1.695", "F 1.326 1.547 0.819", "F -2.823 -1.378 -0.038", "O -0.653 2.296 2.323", "O 2.322 3.318 -0.777", "O -2.991 0.749 1.989", "H -1.440 1.446 -0.160", "H -0.122 1.947 -1.237", "H -1.290 0.707 -1.772", "H 2.426 -1.511 -0.898", "H 2.758 0.236 -0.811", "H 1.865 -0.434 -2.201", "H -0.708 -0.792 1.949", "H 1.013 -0.413 2.214", "H 0.528 -1.990 1.523", "H 0.854 -3.804 -0.914", "H -1.376 -3.836 -1.852", "H 0.428 -2.740 -3.035", "H -1.906 -1.513 -0.423", "H 0.127 2.016 1.763", "H -0.349 2.205 3.238", "H 1.788 3.274 -1.583", "H 1.921 2.629 -0.174", "H -2.847 0.068 1.309", "H -2.136 1.234 2.059"]}, "run_times": ["search by a learned potential (OrbMol-v2) plus a model of solvation (30 atoms): 1,038 s on 32 vCPUs (AMD EPYC).", "convergence of saddles, with the descents to their ends, by B3LYP-D4 in C-PCM water, in PySCF, 5 runs (30 atoms): 473 to 2,011 s each on 8 vCPUs (AMD EPYC, Intel Xeon).", "relaxation of the lowest candidates by B3LYP-D4 in C-PCM water, in PySCF, 3 runs (30 atoms): 362 to 530 s each on 8 vCPUs (AMD EPYC, Intel Xeon).", "vibrations by B3LYP-D4 in C-PCM water, in PySCF, 7 runs (18 to 30 atoms): 165 to 1,338 s each on 16 vCPUs (AMD EPYC, Intel Xeon).", "search by a learned potential (OrbMol-v2) plus a model of solvation, 3 runs (12 to 18 atoms): 19 to 333 s each on 16 vCPUs (AMD EPYC, Intel Xeon).", "relaxation of the lowest candidates by B3LYP-D4 in C-PCM water, in PySCF, 5 runs (2 to 18 atoms): 12 to 288 s each on 4 vCPUs (AMD EPYC).", "vibrations by B3LYP-D4 in C-PCM water, in PySCF, 4 runs (2 to 14 atoms): 7 to 202 s each on 4 vCPUs (AMD EPYC).", "search by a learned potential (OrbMol-v2) plus a model of solvation, 2 runs (2 to 6 atoms): 11 to 18 s each on 4 vCPUs (AMD EPYC).", "def2-TZVPD single points in PySCF, in four functionals in SMD water, and in ωB97M-V also in C-PCM and a vacuum, 11 runs (2 to 30 atoms): 11 to 988 s each on 4 vCPUs (AMD EPYC, Intel Xeon)."]}